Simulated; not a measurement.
{"formula": "Cu2FeAl", "space_group": "P4/mmm", "property": "altermagnetism and spin splitting", "method": {"name": "r²SCAN", "program": "dft", "known_error": "Its classing of a given order agreed with a second analysis for all 137 antiferromagnets in our tests, so it is as sure as the calculated order and structure."}, "notes": ["The remaining notes are on the crystal's structure and ground state.", "r²SCAN puts the magnetic metals Cr, Fe and Co too low in energy beside many of their compounds, so one that has been made can seem unstable, most of all where that element is among its competing phases.", "r²SCAN can give a metal moments that are too large, or that the real one lacks, and can choose the wrong order."], "values": {"is_altermagnet": false, "largest_spin_moment_within_a_sphere_μB": 2.47}, "structure": {"cell": {"a": 3.623, "c": 3.684}, "sites": [["Cu", "2e", 0, 0.5, 0.5], ["Fe", "1a", 0, 0, 0], ["Al", "1c", 0.5, 0.5, 0]], "relaxed_in": "r²SCAN", "starting_structure": "a calculated one from the Alexandria database"}, "ground_state": {"method": "r²SCAN", "program": "dft", "energy_above_hull_meV_per_atom": 86, "magnetic_order": "antiferromagnetic"}, "notes_on_the_results": {"notes": ["In the calculated order, spins are parallel out to 3.62 Å, and opposed in all of the Fe–Fe pairs at 3.68 Å and in none at 5.12 Å. The real crystal's pattern can be another.", "It isn't an altermagnet, since a translation takes one spin's atoms to the other's, which makes the two spins' bands the same at every k-point. None of the orders that were searched is one."]}}